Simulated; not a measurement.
{"formula": "Nd4InSbS9", "space_group": "P4_32_12", "property": "relaxed structure and ground state", "method": {"name": "vdW-DF2", "program": "VASP 6.6.1", "in_general": "The crystal is relaxed with density functional theory in VASP, a plane-wave PAW code, using vdW-DF2, a nonlocal van der Waals functional, with spin. DFT starts from a learned potential's guess (PET-MAD or PET-OMat) where that lies near the starting structure, and from the starting structure too where the guess goes far. A few collinear magnetic orders are tried wherever a moment survives, and the relaxation keeps the starting symmetry unless such an order lowers it. All this is at 0 K, for perfectly ordered crystals, without zero-point energy, spin–orbit coupling or a Hubbard U. VASP gives the energies, forces and stresses, and our own optimiser moves the atoms and the cell, with the stress corrected for the finite cutoff.", "caveats": ["Holding 4f in the core can leave false steps in formation energy against La and Lu, which keep it in the valence. We haven't measured them in vdW-DF2. A frozen 4f shell overstates the lanthanides' contraction. In our r²SCAN tests against measured cells, insulators' volumes were typically 2% too large with Pr or Nd and 1 to 2% too small with Dy to Tm, against 0.5% too large with Y, La or Lu.", "Our PAW files hold the 4f electrons of Nd in the core, as those of a trivalent ion, so its 4f moments and levels are left out unless a method treats that shell by name."]}, "notes": ["Nd is calculated as trivalent, with its 4f electrons held in the core, so their moment and levels are left out.", "Holding 4f in the core can leave false steps in formation energy against La and Lu, which keep it in the valence. We haven't measured them in vdW-DF2. A frozen 4f shell overstates the lanthanides' contraction. In our r²SCAN tests against measured cells, insulators' volumes were typically 2% too large with Pr or Nd and 1 to 2% too small with Dy to Tm, against 0.5% too large with Y, La or Lu."], "values": {"volume_Å3_per_atom": 26.42, "density_g_per_cm3": 4.62, "formation_energy_eV_per_atom": -1.68, "band_gap_eV": 2.14, "least_direct_gap_eV": 2.17, "magnetic_order_without_4f_moments": "none"}, "structure": {"cell": {"a": 10.491, "c": 28.809}, "sites": [["Nd", "8b", -0.0018, 0.236, 0.3004], ["Nd", "8b", 0.0106, 0.3454, 0.4485], ["Nd", "8b", 0.0554, 0.7256, 0.5954], ["Nd", "8b", 0.0579, 0.2721, 0.591], ["In", "8b", 0.0097, 0.7918, 0.4553], ["Sb", "8b", 0.0085, 0.138, 0.8068], ["S", "4a", 0.2003, 0.2003, 0], ["S", "4a", 0.8217, 0.8217, 0], ["S", "8b", -0.0077, 0.4973, 0.7833], ["S", "8b", 0.0059, 0.5987, 0.4023], ["S", "8b", 0.003, 0.9819, 0.3996], ["S", "8b", 0.015, 0.1724, 0.7108], ["S", "8b", 0.0213, 0.8134, 0.7001], ["S", "8b", 0.1729, 0.703, 0.8738], ["S", "8b", 0.1855, 0.2964, 0.3723], ["S", "8b", 0.201, 0.8036, 0.9898]], "relaxed_in": "vdW-DF2", "starting_structure": "a measured one from the Crystallography Open Database", "before_relaxation": {"space_group": "P4_32_12", "cell": {"a": 10.072, "c": 27.829}, "sites": [["Nd", "8b", 0.0016, 0.233, 0.3007], ["Nd", "8b", 0.0103, 0.3494, 0.4472], ["Nd", "8b", 0.0562, 0.7277, 0.5924], ["Nd", "8b", 0.0597, 0.2756, 0.5883], ["In", "8b", 0.013, 0.7957, 0.4531], ["Sb", "8b", 0.0092, 0.1414, 0.8054], ["S", "4a", 0.193, 0.193, 0], ["S", "4a", 0.8165, 0.8165, 0], ["S", "8b", 0.001, 0.4967, 0.7814], ["S", "8b", 0.0036, 0.6021, 0.401], ["S", "8b", 0.0047, 0.9904, 0.3989], ["S", "8b", 0.0099, 0.1771, 0.7112], ["S", "8b", 0.02, 0.812, 0.7003], ["S", "8b", 0.1766, 0.7015, 0.8736], ["S", "8b", 0.1899, 0.2981, 0.372], ["S", "8b", 0.1975, 0.7934, 0.9943]]}}, "measured": ["The calculation began from the structure of COD 4117408 (Zhao et al., Journal of the American Chemical Society, 2012, doi:10.1021/ja2109008)."], "notes_on_the_results": {"notes": ["Relaxed Nd₄InSbS₉: space group P4_32_12, 120 atoms in the primitive cell, 26.42 Å³ per atom, 4.62 g/cm³", "Neighbours: Nd1 has 8 S (6 at 2.84 to 2.97 and 2 at 3.51 to 3.71 Å) [1 more S at 3.91 Å]. Nd2 has 8 S (6 at 2.89 to 2.97 and 2 at 3.79 to 3.87 Å) [1 more S at 4.07 Å]. Nd3 has 8 S (7 at 2.88 to 3.18 and 1 at 3.92 Å). Nd4 has 7 S (6 at 2.86 to 3.07 and 1 at 3.63 Å) [1 more S at 4.06 Å]. In has 4 S at 2.52 to 2.56 Å [InS₄ tetrahedron, angles 104 to 114°]. Sb has 4 S at 2.51 to 2.96 Å [SbS₄, all to one side, with angles of 80 to 162°]. S1 has 2 In at 2.55 Å (108° apart) and 4 Nd (2 at 3.51 and 2 at 3.92 Å). S2 has 4 Nd (2 at 2.89 and 2 at 3.07 Å). S3 has 4 Nd at 2.84 to 3.08 Å. S4 has 1 In at 2.54 Å and 3 Nd (1 at 2.95 and 2 at 2.97 Å). S5 has 1 In at 2.56 Å, 2 Nd at 2.95 and 3.01 Å and 1 Sb at 2.96 Å. S6 has 2 Sb at 2.54 and 2.79 Å and 3 Nd (1 at 2.97, 1 at 3.63 and 1 at 3.79 Å). S7 has 1 Sb at 2.51 Å and 3 Nd (1 at 2.94, 1 at 2.97 and 1 at 3.18 Å). S8 and S9 have 4 Nd at 2.85 to 2.93 Å. S10 has 1 In at 2.52 Å and 3 Nd (2 at 2.97 and 1 at 3.71 Å). The shortest Nd–Sb distance is 3.93 Å and Sb–Sb 3.93 Å.", "Formation energy: −1.680 eV per atom, from double hcp Nd (space group P6_3/mmc), tetragonal In (space group I4/mmm), rhombohedral Sb (space group R-3m) and orthorhombic S₈ (space group Fddd).", "Magnetism: no moments survive from a start with parallel spins. Nd's 4f moment is left out, since its 4f electrons are held in the core.", "Band gap (vdW-DF2): 2.14 eV, indirect, from a point near k = (0, 0, 0.33) to M. The least direct gap is 2.17 eV, at a point near k = (0.08, 0, 0.17). Here k is in the reciprocal axes of the conventional cell."]}, "run_times": {"this_calculation": ["The learned potential PET-OMat, first guess at the structure, which DFT may not use (120 atoms): 18 s on 4 vCPUs (Intel Xeon).", "VASP, vdW-DF2 single point, 2 runs (120 atoms): 65 min (9 k-points) and 83 min (4 k-points, spin-polarised, light settings) on 32 vCPUs (AMD EPYC).", "The learned potential PET-OMat, finite-difference Hessian to precondition DFT's relaxation (120 atoms): 34 s on 4 vCPUs (AMD EPYC).", "VASP, vdW-DF2 relaxation (120 atoms, 4 k-points, 5 steps): 3.4 h on 32 vCPUs (AMD EPYC).", "VASP, vdW-DF2 single point with band energies (120 atoms, 9 k-points, bands at 33 k-points): 8.7 h on 32 vCPUs (AMD EPYC).", "Together these used 464 vCPU-hours."]}}